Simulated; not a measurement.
{"formula": "Ta4MoSe9S", "space_group": "R3m", "property": "a calculation that gave no result", "of": {"calculation": "magnetocrystalline anisotropy", "settings": {"functional": "r2SCAN", "self-consistent": false}}, "method": {"name": "magnetocrystalline anisotropy, for the crystal as relaxed in r²SCAN+rVV10", "program": "dft"}, "notes": ["The remaining notes are on the crystal's structure and ground state.", "The magnetic orders were compared without spin–orbit coupling, which is strong on Ta, and can change which is lowest."], "caution": "The crystal's structure or ground state is in some doubt; see the notes after the results.", "structure": {"cell": {"a": 3.414, "c": 96.698}, "sites": [["Ta", "3a", 0, 0, 0], ["Ta", "3a", 0, 0, 0.2002], ["Ta", "3a", 0, 0, 0.4007], ["Ta", "3a", 0, 0, 0.7989], ["Mo", "3a", 0, 0, 0.6], ["Se", "3a", 0, 0, 0.1498], ["Se", "3a", 0, 0, 0.316], ["Se", "3a", 0, 0, 0.3507], ["Se", "3a", 0, 0, 0.5162], ["Se", "3a", 0, 0, 0.5509], ["Se", "3a", 0, 0, 0.7167], ["Se", "3a", 0, 0, 0.7514], ["Se", "3a", 0, 0, 0.9166], ["Se", "3a", 0, 0, 0.9501], ["S", "3a", 0, 0, 0.1167]], "relaxed_in": "r²SCAN+rVV10", "starting_structure": "a calculated one, made by putting other elements into a structure from the Materials Project or the Crystallography Open Database and relaxing it with the learned potential PET-OMat"}, "ground_state": {"method": "r²SCAN+rVV10", "program": "dft", "energy_above_hull_meV_per_atom": 12, "magnetic_order": "ferromagnetic", "kind_of_order_is_decided_in_this_method": false}, "notes_on_the_results": {"notes": ["The anisotropy is not settled, since the spins' response to spin–orbit coupling could not be solved.", "The remaining notes are on the crystal's structure and ground state.", "The magnetic order is undecided, since the lowest states are too close to rank with confidence. DFT often gives a metal weak moments that the real one lacks, so this one's may not be real."]}, "run_times": {"this_calculation": ["r²SCAN single point with force-theorem magnetic anisotropy, stopped by an error (15 atoms, 121 k-points, spin-polarised): 1.9 min on 16 vCPUs (AMD EPYC)."]}}